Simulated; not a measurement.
{"formula": "BaPdP2O7", "space_group": "Pnma", "property": "phonon spectrum", "method": {"name": "harmonic phonons by finite displacements in r²SCAN", "program": "Our DFT code for the forces and phonopy 4.13 for the interpolation, with our own scripts for the force constants and sums", "known_error": "In our tests of r²SCAN, 11 of 136 crystals with a measured structure had an imaginary mode, and in 7 crystals whose lowest mode was at 20i to 73i cm⁻¹, VASP's lay within 9 cm⁻¹ of it."}, "notes": ["The force constants are from frozen waves at 8 distinct wavevectors, on a superlattice that is at least 12 Å across.", "The LO–TO splitting is from Born charges and ε∞ found by perturbation theory in our DFT code with r²SCAN.", "The optical frequencies at Γ are without the shift of the longitudinal modes.", "The zone's boundary is listed only where a wave doubles the cell.", "The dispersion's lines are in the reciprocal axes of the conventional cell, and run from Γ up to the wave that doubles the primitive cell. A point with * is interpolated, which is least sure for the lowest branches, and can make a real mode imaginary. At ζ = 0 the longitudinal modes have their shift for that direction. Only the lowest and the highest modes are listed, and … stands for the rest.", "A negative frequency is an imaginary one.", "Wavevectors q are in the reciprocal axes of the conventional cell.", "The remaining notes are on the crystal's structure and ground state.", "In our tests on compounds of Rh, Ir, Pd, Pt or Au with oxygen or a halogen, the gap in r²SCAN was typically 30 to 50% narrower than HSE06's, which may itself be too wide."], "caution": "Some of these results are doubtful; see the notes after them.", "structure": {"cell": {"a": 13.947, "b": 6.101, "c": 7.549}, "sites": [["Ba", "4c", 0.2389, 0.25, 0.2503], ["Pd", "4a", 0, 0, 0], ["P", "4c", 0.1196, 0.25, 0.7245], ["P", "4c", 0.416, 0.25, 0.817], ["O", "4c", 0.024, 0.25, 0.6046], ["O", "4c", 0.2047, 0.25, 0.6049], ["O", "4c", 0.3452, 0.25, 0.9639], ["O", "8d", 0.0913, 0.5398, 0.2043], ["O", "8d", 0.1161, 0.0419, 0.841]], "relaxed_in": "r²SCAN", "starting_structure": "a calculated one from the Materials Project"}, "values": {"has_imaginary_modes": true, "most_imaginary_frequency_cm-1": -21, "most_imaginary_at": "Γ", "highest_frequency_cm-1": 1253, "optical_frequencies_at_gamma_cm-1": [-21, -17, 47, 47, 49, 58, 59, 66, 71, 83, 85, 87, 87, 88, 92, 95, 95, 98, 105, 106, 107, 119, 121, 130, 134, 140, 143, 160, 160, 162, 168, 182, 183, 183, 184, 188, 193, 197, 198, 225, 225, 234, 234, 246, 256, 266, 266, 274, 274, 277, 277, 277, 283, 289, 290, 309, 317, 333, 338, 347, 347, 365, 368, 401, 402, 402, 409, 420, 422, 457, 457, 471, 472, 475, 485, 490, 499, 504, 505, 518, 519, 564, 565, 569, 589, 590, 591, 598, 599, 613, 614, 616, 636, 645, 645, 646, 653, 737, 745, 751, 751, 881, 883, 888, 900, 953, 957, 962, 971, 984, 984, 985, 987, 994, 994, 994, 995, 1019, 1021, 1065, 1066, 1177, 1186, 1186, 1188, 1213, 1224, 1226, 1238], "highest_longitudinal_frequency_at_gamma_cm-1": 1253, "frequencies_at_zone_boundary_cm-1": {"q = (1/2, 0, 0)": [-19, -19, 28, 28, 32, 32, 56, 56, 57, 57, 68, 68, 78, 78, 86, 86, 90, 90, 92, 92, 96, 96, 104, 104, 123, 123, 140, 140, 156, 156, 160, 160, 165, 165, 182, 182, 185, 185, 188, 188, 198, 198, 225, 225, 234, 234, 251, 251, 266, 266, 275, 275, 277, 277, 277, 277, 290, 290, 313, 313, 340, 340, 344, 344, 366, 366, 402, 402, 405, 405, 421, 421, 457, 457, 472, 472, 480, 480, 499, 499, 504, 504, 518, 518, 564, 564, 579, 579, 589, 589, 599, 599, 614, 614, 641, 641, 645, 645, 652, 652, 741, 741, 751, 751, 886, 886, 900, 900, 955, 955, 971, 971, 984, 984, 986, 986, 994, 994, 994, 994, 1020, 1020, 1065, 1065, 1180, 1180, 1195, 1195, 1225, 1225, 1238, 1238], "q = (0, 1/2, 1/2)": [-12, -12, 50, 50, 58, 58, 58, 58, 66, 66, 73, 73, 76, 76, 92, 92, 98, 98, 101, 101, 101, 101, 112, 112, 115, 115, 121, 121, 160, 160, 164, 164, 167, 167, 175, 175, 183, 183, 187, 187, 216, 216, 223, 223, 227, 227, 228, 228, 273, 273, 276, 276, 279, 279, 279, 279, 311, 311, 311, 311, 324, 324, 329, 329, 394, 394, 400, 400, 401, 401, 401, 401, 460, 460, 463, 463, 481, 481, 492, 492, 513, 513, 515, 515, 577, 577, 582, 582, 595, 595, 608, 608, 616, 616, 617, 617, 640, 640, 642, 642, 743, 743, 746, 746, 881, 881, 885, 885, 957, 957, 961, 961, 990, 990, 992, 992, 997, 997, 1004, 1004, 1053, 1053, 1061, 1061, 1184, 1184, 1188, 1188, 1214, 1214, 1226, 1226], "q = (0, 0, 1/2)": [23, 23, 29, 29, 42, 42, 54, 54, 60, 60, 73, 73, 81, 81, 84, 84, 93, 93, 98, 98, 99, 99, 111, 111, 113, 113, 115, 115, 138, 138, 160, 160, 163, 163, 182, 182, 195, 195, 196, 196, 216, 216, 226, 226, 233, 233, 235, 235, 250, 250, 268, 268, 282, 282, 294, 294, 294, 294, 313, 313, 336, 336, 346, 346, 372, 372, 393, 393, 410, 410, 414, 414, 458, 458, 478, 478, 482, 482, 494, 494, 508, 508, 515, 515, 571, 571, 581, 581, 582, 582, 601, 601, 614, 614, 628, 628, 644, 644, 651, 651, 742, 742, 753, 753, 882, 882, 893, 893, 957, 957, 963, 963, 984, 984, 994, 994, 996, 996, 1009, 1009, 1020, 1020, 1063, 1063, 1180, 1180, 1197, 1197, 1216, 1216, 1248, 1248], "q = (1/2, 0, 1/2)": [27, 27, 45, 45, 50, 50, 51, 51, 59, 59, 60, 60, 72, 72, 87, 87, 94, 94, 98, 98, 99, 99, 112, 112, 116, 116, 116, 116, 139, 139, 160, 160, 162, 162, 181, 181, 193, 193, 198, 198, 218, 218, 226, 226, 232, 232, 235, 235, 250, 250, 268, 268, 283, 283, 292, 292, 294, 294, 313, 313, 336, 336, 346, 346, 372, 372, 394, 394, 407, 407, 414, 414, 457, 457, 479, 479, 483, 483, 494, 494, 508, 508, 515, 515, 570, 570, 581, 581, 587, 587, 601, 601, 614, 614, 622, 622, 645, 645, 653, 653, 741, 741, 752, 752, 885, 885, 891, 891, 958, 958, 962, 962, 984, 984, 994, 994, 995, 995, 1012, 1012, 1017, 1017, 1063, 1063, 1180, 1180, 1196, 1196, 1218, 1218, 1248, 1248], "q = (1/2, 1/2, 1/2)": [29, 29, 29, 29, 61, 61, 61, 61, 70, 70, 70, 70, 88, 88, 88, 88, 100, 100, 100, 100, 110, 110, 110, 110, 112, 112, 112, 112, 163, 163, 163, 163, 171, 171, 171, 171, 185, 185, 185, 185, 220, 220, 220, 220, 227, 227, 227, 227, 275, 275, 275, 275, 279, 279, 279, 279, 311, 311, 311, 311, 326, 326, 326, 326, 397, 397, 397, 397, 401, 401, 401, 401, 461, 461, 461, 461, 487, 487, 487, 487, 514, 514, 514, 514, 579, 579, 579, 579, 601, 601, 601, 601, 617, 617, 617, 617, 641, 641, 641, 641, 745, 745, 745, 745, 883, 883, 883, 883, 959, 959, 959, 959, 991, 991, 991, 991, 1000, 1000, 1000, 1000, 1057, 1057, 1057, 1057, 1186, 1186, 1186, 1186, 1221, 1221, 1221, 1221], "q = (0, 1/2, 0)": [45, 45, 47, 47, 49, 49, 55, 55, 62, 62, 72, 72, 86, 86, 86, 86, 97, 97, 97, 97, 103, 103, 109, 109, 111, 111, 118, 118, 164, 164, 168, 168, 171, 171, 174, 174, 184, 184, 188, 188, 216, 216, 224, 224, 227, 227, 227, 227, 270, 270, 279, 279, 284, 284, 286, 286, 307, 307, 312, 312, 324, 324, 332, 332, 394, 394, 398, 398, 401, 401, 401, 401, 461, 461, 464, 464, 482, 482, 492, 492, 516, 516, 518, 518, 569, 569, 579, 579, 595, 595, 607, 607, 614, 614, 626, 626, 639, 639, 640, 640, 743, 743, 747, 747, 881, 881, 886, 886, 957, 957, 961, 961, 996, 996, 999, 999, 1000, 1000, 1005, 1005, 1049, 1049, 1074, 1074, 1182, 1182, 1191, 1191, 1214, 1214, 1216, 1216], "q = (1/2, 1/2, 0)": [46, 46, 46, 46, 53, 53, 53, 53, 66, 66, 66, 66, 88, 88, 88, 88, 98, 98, 98, 98, 106, 106, 106, 106, 113, 113, 113, 113, 166, 166, 166, 166, 173, 173, 173, 173, 186, 186, 186, 186, 221, 221, 221, 221, 227, 227, 227, 227, 274, 274, 274, 274, 285, 285, 285, 285, 310, 310, 310, 310, 328, 328, 328, 328, 396, 396, 396, 396, 400, 400, 400, 400, 462, 462, 462, 462, 487, 487, 487, 487, 517, 517, 517, 517, 574, 574, 574, 574, 600, 600, 600, 600, 622, 622, 622, 622, 640, 640, 640, 640, 745, 745, 745, 745, 883, 883, 883, 883, 959, 959, 959, 959, 998, 998, 998, 998, 1002, 1002, 1002, 1002, 1061, 1061, 1061, 1061, 1188, 1188, 1188, 1188, 1215, 1215, 1215, 1215]}, "dispersion_cm-1": {"(ζ, 0, 0)": {"ζ = 0": [-21, -17, 0, 0, 0, 47, 47, 49, 58, 59, 66, 71, 83, 85, 87, 87, 88, "…", 1199, 1224, 1226, 1238, 1239], "ζ = 1/4*": [-20, -17, 13, 17, 28, 41, 46, 51, 58, 58, 71, 76, 76, 82, 83, "…", 1198, 1224, 1225, 1238, 1239], "ζ = 1/2": [-19, -19, 28, 28, 32, 32, 56, 56, 57, 57, 68, 68, 78, 78, 86, 86, 90, 90, 92, 92, 96, 96, 104, 104, 123, 123, 140, 140, 156, 156, "…", 1065, 1065, 1180, 1180, 1195, 1195, 1225, 1225, 1239, 1239]}, "(0, ζ, 0)": {"ζ = 0": [-21, 0, 0, 0, 43, 47, 47, 49, 58, 59, 66, 71, 83, 87, 87, 88, 92, "…", 1188, 1213, 1224, 1226, 1238], "ζ = 1/4*": [26, 28, 30, 36, 51, 54, 54, 55, 63, 66, 70, 70, 71, 78, 88, 92, "…", 1190, 1213, 1219, 1220, 1228], "ζ = 1/2": [45, 45, 47, 47, 49, 49, 55, 55, 62, 62, 72, 72, 86, 86, 86, 86, 97, 97, 97, 97, 103, 103, 109, 109, 111, 111, 118, 118, 164, 164, "…", 1074, 1074, 1182, 1182, 1191, 1191, 1214, 1214, 1216, 1216]}, "(0, 0, ζ)": {"ζ = 0": [-21, -17, 0, 0, 0, 47, 47, 49, 58, 59, 66, 71, 85, 87, 87, 88, 89, "…", 1211, 1213, 1224, 1238, 1253], "ζ = 1/4*": [10, 24, 26, 30, 40, 40, 48, 51, 53, 61, 68, 69, 70, 80, 81, "…", 1207, 1213, 1222, 1243, 1252], "ζ = 1/2": [23, 23, 29, 29, 42, 42, 54, 54, 60, 60, 73, 73, 81, 81, 84, 84, 93, 93, 98, 98, 99, 99, 111, 111, 113, 113, 115, 115, 138, 138, "…", 1063, 1063, 1180, 1180, 1197, 1197, 1216, 1216, 1248, 1248]}}, "density_of_states": {"bin_width_cm-1": 100, "percent_of_modes": [15, 16, 13, 8, 9, 8, 7, 3, 3, 7, 5, 3, 3], "percent_imaginary": 0.1}, "mean_frequency_cm-1": null, "zero_point_energy_meV_per_atom": null, "vibrational_entropy_J_per_K_mol_atoms": null, "isochoric_heat_capacity_J_per_K_mol_atoms": null}, "ground_state": {"method": "r²SCAN", "program": "our DFT code", "energy_above_hull_meV_per_atom": 0, "magnetic_order": "none"}, "notes_on_the_results": {"notes": ["There are imaginary modes at 3 of the 8 wavevectors that were calculated. The lowest calculated mode is 21i cm⁻¹ at Γ. It has 58% of its kinetic energy on O, 25% on Pd and 13% on P. O moves furthest. So the crystal would probably distort at 0 K, unless zero-point motion prevents it. Heat can make such a structure stable, which harmonic phonons can't show.", "The sums over the modes don't count as values, since they need every mode to be real. With every imaginary mode taken as a real one of the same size, the sums over the zone give a mean frequency of 469 cm⁻¹, a zero-point energy of 87.1 meV per atom, and at 298 K an entropy of 19.8 and a heat capacity of 16.6 J/(K·mol of atoms). The lowest gap in the spectrum runs from 348 to 365 cm⁻¹."]}, "run_times": {"this_property": ["Our DFT code, r²SCAN single point, 174 runs: from 20 s (44 atoms, 48 k-points) to 3.5 min (88 atoms, 24 k-points) on 16 vCPUs, summing to 2.6 h.", "Our DFT code, r²SCAN DFPT permittivity and Born charges with their ground state (44 atoms, 40 k-points, further k-points of its own for the field's response): 2.9 min on 16 vCPUs (AMD EPYC).", "phonopy, phonon spectrum and thermal properties from given force constants (44 atoms): 13 s on 4 vCPUs (AMD EPYC).", "phonopy, phonon density of states from given force constants (44 atoms): 4 s on 4 vCPUs (AMD EPYC).", "phonopy, phonon dispersion from given force constants (44 atoms): 3 s on 4 vCPUs (AMD EPYC).", "Together these used 43 vCPU-hours."]}}